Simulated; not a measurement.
{"property": "core-level binding energies and their shifts (XPS)", "surface": "Si(100)-(2×1), with one F on each dimer atom", "species": "BCl3 (boron trichloride), after a reaction on the surface. It is split into BCl2F (with F from the slab, with no bond to the surface) and Cl (bonded to the surface's Si). Within the adsorbate 1 B–Cl bond opened. Within the slab 1 Si–F bond opened.", "structure_from": "r²SCAN+rVV10 in our DFT code relaxed it, after a search with a learned potential. That search was for the whole adsorbate and met this product on the way, so other products may lie lower, and the barrier to it wasn't calculated. In that functional it lies at -0.74 eV from the clean slab and the free adsorbate.", "series": ["Core levels of the products of the adsorption of chlorinating gases on Si(100)-(2×1), with one F on each dimer atom, changing the gas", "Core levels of the products of the adsorption of BCl3 on Si(100), changing how the surface is ended"], "slab": "The slab was cut from the bulk crystal, with 7 atomic layers and an H-capped back. The lowest 2 layers and their H are held. Here its cell has 56 Si, 16 H, 8 F, B and 3 Cl in all, on 1.18 nm², which makes 0.85 of the added species per nm².", "definition": "A binding energy is the energy that takes one electron out of that atom's core shell, with the other electrons relaxed and the nuclei held, as in the main line of an X-ray photoelectron spectrum (XPS). It counts from the clean face's vacuum level, with the substrate's own lines held where they are on the clean face, as spectra are aligned in practice. A measured spectrum counts from the sample's Fermi level, and so lies several eV lower, so it's the distances between the lines here, the substrate's included, that compare with one. A shift is this line less the other, so that a positive one is a higher binding energy. Its initial-state part is the change in the depth of the shell's Kohn–Sham level without a hole, and its final-state part is the rest, which is negative where the hole is better screened. Satellites, multiplets and vibrations are left out.", "method": "Plane-wave PAW DFT in VASP 6.6.1, in r²SCAN, HSE06 and PBEsol, all on that one structure, with a cutoff of 450 eV, real-space projectors, Gaussian smearing of 0.05 eV, a shifted 2×2 mesh, and the Coulomb kernel cut off across the vacuum. The PAW files are Si_GW, H, F, B and Cl_GW. Each energy is the difference of two self-consistent total energies, with and without the hole (ΔSCF). The hole is spherical and has no spin, and the rest of the core is frozen. The runs have no spin. The electron leaves the slab. Our own classical correction turns the thin slab, with a hole in every cell, into a thick solid with one hole. It treats the hole as a charge in a layered dielectric (after Komsa and Pasquarello, Phys. Rev. Lett. 110, 095505, 2013), whose permittivity is the slab's own answer to a field in r²SCAN. With a hole the bands' fillings are held, with few or no empty bands, so VASP's warnings of too few bands and of their order are expected. The energy is minimised until a step gains under 3 meV, or for at most 16 steps (twice, if those still gain over 30), in PBEsol from the ground state's orbitals, and then in each other functional from the last one's. That aims at the state which grows out of the ground state, though where the hole pulls an empty level down, electrons can drift into it. HSE06 took one point of that mesh, plus r²SCAN's change from there to the whole mesh. Charges are Bader's, from critic2, and count the hole's own. They're only a rough guide to a shift, since a hole makes its atom's basin swell, and the border between two atoms of one element moves easily. So a species' gain of Bader electrons overstates what the hole draws from the slab, most of all where its atom is bonded to the surface. A bond here is a distance within about 0.4 Å of the sum of two covalent radii.", "scale": "The calculation gives only differences, so each functional is made to match one measured line of each element, which no shift depends on: B 1s at 199.98 eV in BCl3 gas (as given by Beach, 1985); Cl 2p3/2 at 207.39 eV in HCl gas (as given by Beach, 1985); Si 2p3/2 at 107.1 eV in SiH4 gas (our estimate from the 107.3 eV that Ozaki et al., 2016 give for Si 2p, which we take for the doublet's centre); F 1s at 694.31 eV in HF gas (as given by Beach, 1985).", "known_errors": "Our lab check was on bare and ended faces of Si, Ge, diamond and SiC, small organic molecules on Si and Ge, and bare III–V faces. r²SCAN missed 31 measured shifts between two lines of one element in one sample by 0.12 eV on average, or 25% of their mean size (HSE06 by 0.12 eV and PBEsol by 0.14 eV), and by 0.6 at most, and had the right sign in 24 of the 25 of 0.2 eV or more. It missed 6 distances between lines of unlike elements by 0.17 eV on average, or 0.06% (HSE06 by 0.16 eV and PBEsol by 0.24 eV), and by 0.3 at most. In a change of those from one species or surface to another it missed by 0.23 eV, or 25% of the changes' mean size. That met our own marks. It had no case like this one, with such a species on this sort of substrate, so these values' errors may be larger. On the molecules by which we chose the PAW files, r²SCAN's shifts differed on average from those of all-electron PySCF, whose whole core relaxes, by 0.10 eV for B (3%; 5 molecules; 0.12 eV in the final-state part alone), 0.09 eV for Cl (3%; 7 molecules; 0.03 eV in the final-state part alone), 0.18 eV for Si (7%; 6 molecules; 0.11 eV in the final-state part alone) and 0.03 eV for F (3%; 8 molecules; 0.01 eV in the final-state part alone). In tests on a few insulators and semiconductors, a line moved by 0.03 eV on average and 0.16 at most with the holes twice as far apart, at the same coverage (21 holes, in PBEsol); by 0.03 eV on average and 0.10 at most with a thicker slab (9 holes, in PBEsol); by 0.01 eV on average and 0.08 at most with a finer k-mesh (15 holes, in PBEsol); by 0.03 eV on average and 0.13 at most with a cutoff of 600 eV and exact projectors (9 holes, in r²SCAN). No shift of a surface species from a free molecule was checked against measurements, and such a one also has the error of the face's vacuum level. The lines are for this coverage, and include the field of the species in the other cells. In three PBEsol tests outside metals, a quarter of the coverage moved a line by 0.14 to 0.37 eV, or 14 to 27% of the species' change to the vacuum level. A line also depends on its structure: bonds 0.02 Å shorter moved one molecule's Hf 4f by 0.22 eV.", "substrate": {"about": "Its own lines are of a hole on one atom near the clean slab's middle, which is only 6 Å under its outermost atoms, moved by their initial-state shifts to the mean of that element's atoms there.", "binding_energy_eV": {"Si 2p3/2": {"r²SCAN": 105.54, "HSE06": 105.72, "PBEsol": 105.63}}, "standard_deviation_of_those_atoms'_levels_in_r²SCAN_eV": {"Si": 0.11}, "electronic_permittivity_in_the_slab's_middle_in_r²SCAN": 11.3, "change_of_the_vacuum_level_from_the_clean_face's_in_r²SCAN_eV": -0.15}, "lines": [{"line": "B 1s", "atom": "B1", "which_is": "B in BCl2, bonded to 2 Cl, and to F of the surface", "atoms_like_it_with_itself": 1, "bond_lengths_ang": {"Cl": [1.74, 1.74], "surface F": [1.32]}, "height_over_the_clean_face's_outermost_heavy_atom_ang": 1.7, "rerun": "So r²SCAN and HSE06 were run again from r²SCAN's own ground state, which stops sooner, with less of that transfer, and those are the values here. Where a transfer is real, the first value may be the better one. PBEsol's correction for the images takes the new dipole too. At first r²SCAN gave 199.64 eV.", "doubt": "Its energy was slow to settle, probably as electrons drifted into a level that the hole pulls down. So every functional's value may include some or all of that transfer, and a measured line may be split, or lie higher. ", "binding_energy_eV": {"r²SCAN": 199.94, "HSE06": 199.93, "PBEsol": 199.81}, "shifts": [{"from": "free BCl3's B bonded to 3 Cl", "eV": {"r²SCAN": -0.04, "HSE06": -0.05, "PBEsol": -0.17}, "initial-state_part_in_r²SCAN_eV": 0.48, "final-state_part_in_r²SCAN_eV": -0.52}], "in_r²SCAN": {"bader_charge_without_and_with_the_hole_e": [2.21, 1.23], "species'_gain_of_bader_electrons_with_the_hole": 0.33, "correction_for_the_hole's_images_already_included_eV": 3.28}}, {"line": "Cl 2p3/2", "atom": "Cl2", "which_is": "Cl, bonded to Si of the surface", "atoms_like_it_with_itself": 1, "bond_lengths_ang": {"surface Si": [2.06]}, "height_over_the_clean_face's_outermost_heavy_atom_ang": 0.4, "binding_energy_eV": {"r²SCAN": 205.17, "HSE06": 205.2, "PBEsol": 205.1}, "shifts": [{"from": "free BCl3's Cl bonded to B", "eV": {"r²SCAN": -1.71, "HSE06": -1.7, "PBEsol": -1.77}, "initial-state_part_in_r²SCAN_eV": 0.52, "final-state_part_in_r²SCAN_eV": -2.23}], "in_r²SCAN": {"bader_charge_without_and_with_the_hole_e": [-0.73, 0.0], "species'_gain_of_bader_electrons_with_the_hole": 0.26, "correction_for_the_hole's_images_already_included_eV": 2.66}}, {"line": "Cl 2p3/2", "atom": "Cl3", "which_is": "Cl in BCl2, bonded to B", "atoms_like_it_with_itself": 2, "bond_lengths_ang": {"B": [1.74]}, "height_over_the_clean_face's_outermost_heavy_atom_ang": 2.2, "binding_energy_eV": {"r²SCAN": 206.08, "HSE06": 206.12, "PBEsol": 206.04}, "shifts": [{"from": "free BCl3's Cl bonded to B", "eV": {"r²SCAN": -0.79, "HSE06": -0.77, "PBEsol": -0.83}, "initial-state_part_in_r²SCAN_eV": 0.12, "final-state_part_in_r²SCAN_eV": -0.91}], "in_r²SCAN": {"bader_charge_without_and_with_the_hole_e": [-0.68, 0.09], "species'_gain_of_bader_electrons_with_the_hole": 0.12, "correction_for_the_hole's_images_already_included_eV": 3.3}}, {"line": "Si 2p3/2", "atom": "Si4", "which_is": "surface Si bonded to 3 Si, and to Cl of the species", "atoms_like_it_with_itself": 1, "bond_lengths_ang": {"Si": [2.35, 2.35, 2.42], "species Cl": [2.06]}, "height_over_the_clean_face's_outermost_heavy_atom_ang": -1.5, "binding_energy_eV": {"r²SCAN": 106.41, "HSE06": 106.58, "PBEsol": 106.41}, "shifts": [{"from": "the substrate's own line", "eV": {"r²SCAN": 0.87, "HSE06": 0.86, "PBEsol": 0.78}, "initial-state_part_in_r²SCAN_eV": 0.61, "final-state_part_in_r²SCAN_eV": 0.26}], "in_r²SCAN": {"bader_charge_without_and_with_the_hole_e": [0.74, -0.49], "correction_for_the_hole's_images_already_included_eV": 2.43}}, {"line": "F 1s", "atom": "F5", "which_is": "surface F bonded to B of the species", "atoms_like_it_with_itself": 1, "bond_lengths_ang": {"species B": [1.32]}, "height_over_the_clean_face's_outermost_heavy_atom_ang": 0.5, "binding_energy_eV": {"r²SCAN": 692.97, "HSE06": 692.97, "PBEsol": 692.87}, "in_r²SCAN": {"bader_charge_without_and_with_the_hole_e": [-0.83, -0.03], "correction_for_the_hole's_images_already_included_eV": 3.09}}], "agreement_of_the_functionals": {"shifts_whose_sign_they_agree_on": 3, "shifts_whose_sign_they_disagree_on": 0, "other_shifts_within_0.1_eV_of_zero_in_one_or_more": 1, "their_mean_span": "0.09 eV, or 10% of the shifts' mean size"}, "clean_face's_top_atoms'_binding_energies_in_r²SCAN_eV": ["F bonded to Si, 0.0 Å deep: 691.65", "Si bonded to F and 3 Si, 1.5 Å deep: 106.64", "Si bonded to 4 Si, 2.7 Å deep: 105.44"], "structure": {"about": "In Å, with z along the outward normal. The atoms with lines are numbered, and the rest of the species and the slab's nearest atoms follow.", "cell_ang": [[10.872, 0.0, 0.0], [0.0, 10.872, 0.0], [0.0, 0.0, 24.0]], "atoms": ["B1 0.00 0.00 0.00", "Cl2 4.51 2.52 -1.25", "Cl3 0.69 1.49 0.58", "Si4 5.03 2.01 -3.18", "F5 -0.63 -0.02 -1.16", "Cl 0.07 -1.46 0.95", "Si 3.24 1.08 -4.39", "Si 5.95 3.80 -4.39", "Si 6.75 0.30 -3.17", "F 2.06 -0.38 -1.64", "F -1.08 2.73 -1.65", "F -0.82 -3.09 -1.67", "F 7.11 -0.09 -1.66", "Si 7.26 2.50 -5.85", "Si 4.54 -0.22 -5.86"]}, "run_times": ["the ground state of a slab in VASP, in PBEsol and then r²SCAN, with its answer to a field (84 atoms): 456 s on 16 vCPUs (AMD EPYC).", "the ground state of a slab in VASP, in PBEsol and then r²SCAN and then HSE06 (84 atoms): 595 s on 16 vCPUs (AMD EPYC).", "a core hole of a slab in VASP, in PBEsol and then r²SCAN, 5 runs (84 atoms): 333 to 418 s each on 16 vCPUs (AMD EPYC, Intel Xeon).", "a core hole of a slab in VASP, in PBEsol and then r²SCAN and then HSE06, 5 runs (84 atoms): 404 to 567 s each on 16 vCPUs (AMD EPYC, Intel Xeon).", "a core hole of a slab in VASP, in r²SCAN (84 atoms): 361 s on 16 vCPUs (AMD EPYC).", "a core hole of a slab in VASP, in r²SCAN and then HSE06 (84 atoms): 376 s on 16 vCPUs (Intel Xeon)."]}